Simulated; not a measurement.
{"formula": "Fe3Al2Si3O12", "space_group": "Ia-3d", "property": "relaxed structure and ground state", "method": {"name": "BLYP", "program": "dft", "in_general": "The crystal is relaxed with density functional theory in a plane-wave PAW code, using BLYP, a GGA functional, with spin. DFT starts from a learned potential's guess (PET-MAD or PET-OMat) where that lies near the starting structure, and from the starting structure too where the guess goes far. A few collinear magnetic orders are tried wherever a moment survives, and the relaxation keeps the starting symmetry unless such an order lowers it. All this is at 0 K, for perfectly ordered crystals, without zero-point energy, spin–orbit coupling, a Hubbard U or long-range dispersion forces."}, "caution": "Some of these results are doubtful; see the notes after them.", "values": {"volume_Å3_per_atom": 10.12, "density_g_per_cm3": 4.08, "formation_energy_eV_per_atom": -2.314, "band_gap_eV": 0.11, "least_direct_gap_eV": 0.11, "magnetic_order": "ferrimagnetic", "net_spin_moment_μB_per_formula_unit": 4.0, "largest_atomic_spin_moment_μB": 3.46}, "structure": {"cell": {"a": 11.744}, "sites": [["Fe", "24c", 0.125, 0, 0.25], ["Al", "16a", 0, 0, 0], ["Si", "24d", 0.375, 0, 0.25], ["O", "96h", 0.0337, 0.0463, 0.6529]], "relaxed_in": "BLYP", "starting_structure": "a measured one from the Crystallography Open Database", "before_relaxation": {"space_group": "Ia-3d", "cell": {"a": 11.525}, "sites": [["Fe", "24c", 0.125, 0, 0.25], ["Al", "16a", 0, 0, 0], ["Si", "24d", 0.375, 0, 0.25], ["O", "96h", 0.034, 0.049, 0.6528]]}}, "measured": ["Measured at 293 K: a = 11.525 Å (Physics and Chemistry of Minerals 19, 121, 1992; COD 9006109). That crystal was made under high pressure. The relaxed volume is 5.8% larger. In the measured cell, the relaxed fractional coordinates put every atom within 0.04 Å of its measured place."], "notes_on_the_results": {"notes": ["Relaxed Fe₃Al₂Si₃O₁₂: space group Ia-3d, 80 atoms in the primitive cell, 10.12 Å³ per atom, 4.08 g/cm³", "Neighbours: Fe has 8 O (4 at 2.25 and 4 at 2.45 Å). Al has 6 O at 1.92 Å [AlO₆ octahedron]. Si has 4 O at 1.66 Å [SiO₄ tetrahedron, angles 99 to 115°]. O has 1 Si at 1.66 Å, 1 Al at 1.92 Å (Si–O–Al 133°) and 2 Fe at 2.25 and 2.45 Å. The shortest Fe–Si distance is 2.94 Å, Fe–Al 3.28 Å, Al–Si 3.28 Å, Fe–Fe 3.60 Å and Si–Si 3.60 Å.", "Formation energy: −2.314 eV per atom, from ferromagnetic bcc Fe (space group Im-3m), fcc Al (space group Fm-3m), Si (space group Fd-3m) and O₂ molecules.", "Magnetism: ferrimagnetic, with a net moment of 4.00 μB per formula unit (μ₀M = 0.230 T). Spins are opposed in half of the Fe–Fe pairs at 3.60 Å. The moments within atomic spheres, whose radii are about 0.4 of each atom's shortest bond and so grow with it, are Fe 3.46, 3.41 and −3.40; O 0.07, 0.00 and −0.06 μB.", "This is the lowest state found from 22 collinear starts. On the structure to which parallel spins first relaxed, rougher runs with fewer k-points give the states these energies in meV per Fe, by the share of Fe–Fe pairs that are opposed: 2/3 at 3.59 Å, 1/3 at 5.49 Å and 2/3 at 6.56 Å, −10.3; 2/3 at 3.59 Å, 1/3 at 5.49 Å and half at 6.56 Å, −10.0; half at 3.59 Å, half at 5.49 Å and all at 6.56 Å, −9.6; 2/3 at 3.59 Å, 5/12 at 5.49 Å and half at 6.56 Å, −9.1; this order (half at 3.59 Å, half at 5.49 Å and 2/3 at 6.56 Å), −8.0; parallel, 0. With each relaxed and with the full k-points, this state lies 5.7 meV per Fe below parallel spins. The order that is lowest in the list has no final run to set against this one, so the pattern of the opposed spins is in doubt. The list leaves out further states, from −8.8 up.", "Parallel spins gain 10.7 meV per Fe by a distortion that changes the crystal's symmetry, to which an opposed order led, and the comparison allows for that.", "This order shifts atoms by up to 0.10 Å, which is averaged out in the structure above.", "Band gap (BLYP): 0.11 eV, direct, at N. Both edges belong to the minority spin. The valence bands are as high at H, to within 0.01 eV."], "on_the_method": {"caveats": ["The order that is lowest in the list has no final run to set against this one, so the pattern of the opposed spins is in doubt.", "Its ground state is ferrimagnetic by opposed spins, unequal in size or number, on sites that are all alike in the starting structure."]}}, "run_times": {"this_calculation": ["The learned potential PET-OMat, first guess at the structure, which DFT may not use (80 atoms): 12 s on 4 vCPUs (Intel Xeon).", "BLYP single point, 31 runs (spin-polarised): from 15 s (80 atoms, 3×3×3 k-mesh, light settings) to 4.2 min (80 atoms, 4×4×4 k-mesh) on 16 vCPUs, summing to 38 min.", "BLYP single point (80 atoms, 3×3×3 k-mesh, light settings): 73 s on 4 vCPUs (Intel Xeon).", "BLYP relaxation, 4 runs (80 atoms, spin-polarised): from 54 s (4×4×4 k-mesh, 6 steps) to 6.6 min (4×4×4 k-mesh, 9 steps) on 16 vCPUs, summing to 16 min.", "BLYP single point with band energies, 3 runs (80 atoms, 4×4×4 k-mesh, spin-polarised): from 2.2 min (bands at 6 k-points) to 4.5 min (bands at 71 k-points) on 16 vCPUs (AMD EPYC), summing to 9.8 min.", "Together these used 17 vCPU-hours."]}}